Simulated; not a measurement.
{"formula": "AcS2", "space_group": "P2_1/c", "property": "electric field gradients and quadrupole couplings", "method": {"name": "r²SCAN+rVV10", "program": "dft", "known_error": "In our tests on 74 crystals, 83 quadrupole couplings of various elements lay typically 10% from the measured ones, and within 25% four times in five, though small ones can be far off."}, "notes": ["The gradients are for atoms at rest. Vzz is the tensor's principal value of largest size. A coupling is the size of eQVzz/h, for the isotope's tabulated quadrupole moment Q (Stone, IAEA, INDC(NDS)-0833, 2021). A site's number counts its element's sites in the structure's order.", "We haven't compared a gradient at Ac with measurement, so the known error doesn't cover it.", "The values leave out spin–orbit coupling.", "The remaining notes are on the crystal's structure and ground state.", "The gap in r²SCAN+rVV10 is typically 20 to 30% too narrow, by our tests."], "caution": "Some of these results are doubtful; see the notes after them.", "structure": {"cell": {"a": 8.439, "b": 4.268, "c": 8.426, "beta": 90.43}, "sites": [["Ac", "4e", 0.2236, 0.2098, 0.1321], ["S", "4e", 0.1352, 0.7368, 0.3752], ["S", "4e", 0.4986, 0.6483, 0.1019]], "relaxed_in": "r²SCAN+rVV10", "starting_structure": "a calculated one from the Alexandria database"}, "values": {"sites": {"Ac": {"Vzz_1e21_V_per_m2": -14.6, "asymmetry": 0.81}, "S1": {"Vzz_1e21_V_per_m2": 2.6, "asymmetry": 0.92, "Vzz_axis": "towards a neighbouring Ac", "isotope": "33S", "quadrupole_coupling_size_MHz": 4.37, "highest_NQR_line_MHz": 2.48}, "S2": {"Vzz_1e21_V_per_m2": 25.2, "asymmetry": 0.17, "Vzz_axis": "towards a neighbouring S", "isotope": "33S", "quadrupole_coupling_size_MHz": 42.2, "highest_NQR_line_MHz": 21.2}}}, "ground_state": {"method": "r²SCAN+rVV10", "program": "dft", "energy_above_hull_meV_per_atom": 0, "magnetic_order": "none"}, "notes_on_the_results": {"notes": ["By Löwdin's projections, S1's p orbital along the axis of Vzz holds 1.53 electrons, and the two across it 1.55 each on average; S2's p orbital along the axis of Vzz holds 1.04 electrons, and the two across it 1.64 each on average. These counts move charge from anions to cations, so they compare only between sites with like neighbours, and to about 0.03 electron. In our tests such counts followed large changes of a gradient, but not always those of about 10%.", "Where the asymmetry is near 1, Vzz's sign and axis say little."]}, "run_times": {"this_property": ["r²SCAN+rVV10 single point with electric field gradients (12 atoms, 144 k-points): 12 s on 16 vCPUs (Intel Xeon).", "r²SCAN+rVV10 single point (12 atoms, 144 k-points): 18 s on 16 vCPUs (Intel Xeon).", "Together these used 8.0 vCPU-minutes."]}}